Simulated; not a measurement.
{"formula": "UPt2Si2", "space_group": "P4/nmm", "property": "orbital make-up of the electronic states", "method": {"name": "r²SCAN, with Löwdin's projections of the states", "program": "our DFT code", "known_error": "In our tests on 61 crystals, our DFT code and VASP agreed within 0.05 eV on a centre and 1 point on a share nine times in ten, but another choice of orbitals often changes a share by 10 to 60% of itself, and typically moves a centre by 0.1 eV, or by 0.3 for an early metal's d and 0.7 for a metal's p."}, "notes": ["Our DFT code projects the states on free atoms' orbitals, made orthogonal by Löwdin's method, and our own script averages over energy, so counts and shares are approximate.", "A shell's centre is the mean energy of the middle 80% of its filled states, over all its element's atoms, and its marks are the means around their 10% and 90% points. Its count includes its share of the bonds, so a formally empty shell has one too.", "Energies are from the Fermi level, and states are counted down to −12 eV, or −17 for U 6d and Si 3p. A shell may have gaps between its marks, so its centre is a mean and needn't be a level. Weight in a distant band can pull a mark far out, and the centre too.", "In reality the 5f states of U are much changed by spin–orbit coupling and by correlation, which are left out, so their figures are only a rough guide.", "Densities of states are of both spins, and are converged to about 5%, except beside narrow peaks and in dips. Those at the Fermi level are averaged over about 0.1 eV, so beside a steep edge they take in its tail.", "The rest of the states lies in shells that aren't named, such as most elements' outer s, or in no orbital, as between the atoms. Most metals' empty p shells aren't projected on, so their neighbours' counts and shares take in part of that weight.", "The d shell of U is wide enough to take in part of the neighbours' states, so its weight in the filled states and at the Fermi level can be too high.", "These states are calculated without spin–orbit coupling, which would split Pt 5d.", "The remaining notes are on the crystal's structure and ground state.", "A partly filled 5f shell has several states in r²SCAN, and a calculation can end in one that is up to 0.1 eV per atom above the lowest, with another gap and another ranking of the magnetic orders. In our tests, r²SCAN's volumes for metals with moments on uranium ran from 4% too small to 7% too large.", "DFT can miss strong correlation in the 5f bands of uranium, so the real states at the Fermi level may be quite different.", "r²SCAN can give a metal moments that are too large, or that the real one lacks, and can choose the wrong order."], "caution": "The crystal's structure or ground state is in some doubt; see the notes after the results.", "structure": {"origin_choice": 2, "cell": {"a": 4.268, "c": 9.619}, "sites": [["U", "2c", 0.25, 0.25, 0.2535], ["Pt", "2a", 0.75, 0.25, 0], ["Pt", "2c", 0.25, 0.25, 0.62], ["Si", "2b", 0.75, 0.25, 0.5], ["Si", "2c", 0.25, 0.25, 0.8686]], "relaxed_in": "r²SCAN", "starting_structure": "a measured one from the Crystallography Open Database"}, "values": {"filled_shells": {"U 6d": {"electrons_per_atom": 2.7, "centre_eV": -3.42, "lower_mark_eV": -8.9, "upper_mark_eV": -0.6}, "U 5f": {"electrons_per_atom": 3.0, "centre_eV": -0.72, "lower_mark_eV": -2.6, "upper_mark_eV": -0.3}, "Pt 5d": {"electrons_per_atom": 8.9, "centre_eV": -4.57, "lower_mark_eV": -6.7, "upper_mark_eV": -2.2}, "Si 3p": {"electrons_per_atom": 2.7, "centre_eV": -4.25, "lower_mark_eV": -7.4, "upper_mark_eV": -0.9}}, "states_at_the_fermi_level_per_eV_per_atom": 0.48, "mean_states_per_eV_per_atom_in_ranges_from_the_fermi_level": {"−1.5 to 0 eV": 0.78, "−0.3 to 0 eV": 0.53, "0 to 0.3 eV": 0.48, "0 to 1.5 eV": 0.79}, "shares_at_the_fermi_level_percent": {"U 5f": 36, "Pt 5d": 19, "U 6d": 19, "Si 3p": 18, "the rest": 8}, "states_at_the_fermi_level_per_eV_per_atom_of_its_element": {"U 6d": 0.46, "U 5f": 0.85, "Pt 5d": 0.23, "Si 3p": 0.21}}, "ground_state": {"method": "r²SCAN", "program": "our DFT code", "energy_above_hull_meV_per_atom": 0, "magnetic_order": "antiferromagnetic"}, "notes_on_the_results": {"notes": ["Within 1.5 eV of the Fermi level the density of states, per eV and atom and averaged over about 0.1 eV, is highest (1.64) at +1.10 eV. Within 1.5 eV of the Fermi level it is lowest (0.39) at −1.45 eV.", "The remaining notes are on the crystal's structure and ground state.", "The ground state's moments on uranium are the spins alone, without the orbital moments that spin–orbit coupling brings. The real moments on uranium, and their order, may be quite different, and in many such metals they vanish.", "In its magnetic order, a distortion strains the crystal by up to 0.3%, which is averaged out in the structure that is given."]}, "run_times": {"this_property": ["Our DFT code, r²SCAN single point with density of states (20 atoms, 144 k-points, 847-point k-mesh for the density of states, spin-polarised): 2.3 min on 16 vCPUs (AMD EPYC)."]}}